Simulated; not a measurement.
{"formula": "RhSn", "space_group": "P2_13", "property": "pair of antisites", "of": {"defect": "Rh and Sn on each other's sites", "charge": 0}, "method": {"name": "r²SCAN supercell, relaxed in a fixed cell", "program": "dft", "known_error": "It wasn't checked against measurement; in seven tests a larger cell changed it by up to 0.34 eV, and may change it by more where the two atoms aren't neighbours or leave their sites."}, "notes": ["Two nearby atoms of unlike elements, from among Rh and Sn, were exchanged in a supercell of 64 atoms that repeats every 10.3 Å, and all atoms were relaxed in the fixed cell.", "The values leave out spin–orbit coupling.", "The remaining notes are on the crystal's structure and ground state.", "A real form can lie above another if it is made at high pressure or temperature. DFT can also misrank two forms, as r²SCAN puts rutile above anatase, and hcp Co above bcc."], "caution": "The crystal's structure or ground state is in some doubt; see the notes after the results.", "structure": {"cell": {"a": 5.154}, "sites": [["Rh", "4a", 0.1054, 0.1054, 0.1054], ["Sn", "4a", 0.4101, 0.4101, 0.4101]], "relaxed_in": "r²SCAN", "starting_structure": "a measured one from the Crystallography Open Database"}, "values": {"energy_to_exchange_two_nearby_atoms_eV": 3.5}, "ground_state": {"method": "r²SCAN", "program": "dft", "energy_above_hull_meV_per_atom": 27, "magnetic_order": "none"}, "notes_on_the_results": {"notes": ["The cheapest pair is Rh–Sn (2.69 Å), whose exchange takes 3.50 eV.", "The mean distance to the atoms that were nearest to each site goes from 2.76 to 3.01 Å with Sn on Rh's site (6 Sn and 1 Rh, which end at 2.52 to 3.32 Å) and from 2.76 to 2.83 Å with Rh on Sn's site (1 Sn and 6 Rh, which end at 2.52 to 3.14 Å). The distances that shorten by 0.4 Å or more, to under 3.6 Å, are 2 Rh–Sn from 3.20 to 2.70 Å and 1 Sn–Sn from 4.22 to 3.58 Å. One Sn atom moves by 0.7 Å.", "A learned potential (PET-OMat) gave DFT its first guesses, and found no other low minimum by pushing the atoms around this pair, leaving aside any in which it goes back. Also relaxed: Rh–Sn (2.72 Å), 0.55 eV higher; Rh–Sn (2.84 Å), 0.68 eV higher. That comparison is only on the relaxation's coarser k-points.", "The remaining notes are on the crystal's structure and ground state.", "The crystal lies 27 meV per atom above another structure of this formula, one built by analogy with a form of RhGe, in space group Pnma."]}, "run_times": {"this_property": ["The learned potential PET-OMat, relaxations of a supercell with an antisite pair (64 atoms, 3 defect positions): 48 s on 16 vCPUs (AMD EPYC).", "r²SCAN relaxation in a fixed cell, 4 runs (64 atoms, 3×3×3 k-mesh): from 74 s to 2.7 min (both of those: 5 steps) on 16 vCPUs (AMD EPYC), summing to 9.2 min.", "r²SCAN single point, 7 runs (64 atoms): from 1.9 min (3×3×3 k-mesh, spin-polarised) to 6.1 min (128 k-points) on 16 vCPUs (AMD EPYC), summing to 29 min.", "r²SCAN single point, 2 runs (8 atoms): 9 s (6×6×6 k-mesh) and 23 s (1,024 k-points) on 4 vCPUs (AMD EPYC).", "Together these used 11 vCPU-hours.", "Its runs, timed or not, include those on the perfect crystal."]}}